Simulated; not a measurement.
{"formula": "Ti3Pd", "space_group": "Pm-3n", "property": "relaxed structure and formation energy", "method": {"name": "r²SCAN", "program": "dft", "known_error": "On alloys and other crystals with few anions or none in our tests, it missed measured formation enthalpies by 0.05 eV per atom and volumes by 1.5% on average. Its competing phases and elements may have used one too. Put on one zero, their energies agreed within 0.13 meV per atom in nine of ten, but about one magnetic run in fifty ended in another state."}, "notes": ["A learned potential took the relaxation's first steps, and DFT finished it. No distortion of lower symmetry was looked for, except any that an order of spins or orbitals brings, so the crystal may be unstable against one.", "The hull is built from a list of measured and predicted phases of these elements, in the same method. Most of those were relaxed by a learned potential and then loosely by DFT, which in a few left the potential's cell as it was.", "In our tests the cohesive energies of 22 transition metals missed by 0.4 eV per atom on average, and a compound carries its elements' errors in proportion.", "The states at the Fermi level are averaged over about 0.1 eV.", "Our list of phases has no other structure of this formula, so none was compared.", "The relaxed crystal is itself among the listed phases, one from the Materials Project."], "caution": "Some of these results are doubtful; see the notes after them.", "values": {"formation_energy_eV_per_atom": -0.343, "energy_above_hull_meV_per_atom": 0, "cohesive_energy_eV_per_atom": 4.88, "band_gap_eV": 0.0, "states_at_fermi_level_per_eV_per_atom": 0.86, "unenhanced_sommerfeld_coefficient_mJ_per_K2_per_mol_of_atoms": 2.02, "density_g_per_cm3": 6.43, "volume_Å3_per_atom": 16.14, "magnetic_order": "ferrimagnetic", "kind_of_order_is_decided_in_this_method": false, "net_moment_μB_per_formula_unit": 0.51, "dimensions_of_bonding": 3, "is_polar": false, "nearest_neighbours_Å": {"Ti–Ti": 2.53, "Ti–Pd": 2.83}, "neighbours": {"Ti": "10 Ti (2 at 2.53 and 8 at 3.09 Å) and 4 Pd at 2.83 Å", "Pd": "12 Ti at 2.83 Å [icosahedron]"}, "lowest_mixture_of_other_formulas": [{"formula": "Ti2Pd", "space_group": "I4/mmm", "share_of_atoms": 0.75, "formation_energy_eV_per_atom": -0.453, "structure_is_from": "the Materials Project"}, {"formula": "Ti", "share_of_atoms": 0.25}], "energy_above_that_mixture_meV_per_atom": -3}, "structure": {"cell": {"a": 5.054}, "sites": [["Ti", "6c", 0.25, 0, 0.5], ["Pd", "2a", 0, 0, 0]], "relaxed_in": "r²SCAN", "before_relaxation": {"source": "a calculated one from the Materials Project", "space_group": "Pm-3n", "cell": {"a": 5.058}, "sites": [["Ti", "6c", 0.25, 0, 0.5], ["Pd", "2a", 0, 0, 0]]}}, "notes_on_the_results": {"notes": ["The formation energy is relative to ω-Ti (lower in r²SCAN than its usual form) and fcc Pd (ferromagnetic in r²SCAN, unlike the real metal; the moments lower it by about 10 meV per atom).", "The magnetic order is undecided, since the lowest states are too close to rank with confidence. DFT often gives a metal weak moments that the real one lacks, so this one's may not be real."]}, "run_times": {"relaxation_and_ground_state": ["r²SCAN single point, 9 runs (8 atoms): from 10 s (5×5×5 k-mesh, spin-polarised) to 33 s (500 k-points, spin-polarised, light settings) on 4 vCPUs (AMD EPYC), summing to 2.9 min.", "r²SCAN single point, 5 runs (16 atoms, spin-polarised): from 11 s (6×6×6 k-mesh, light settings) to 27 s (7×7×7 k-mesh) on 16 vCPUs (AMD EPYC), summing to 90 s.", "r²SCAN relaxation, 6 runs (spin-polarised): from 10 s (8 atoms, 500 k-points, 4 steps) to 46 s (16 atoms, 350 k-points, 4 steps) on 16 vCPUs (AMD EPYC), summing to 2.7 min.", "r²SCAN single point, 2 runs (8 atoms, 500 k-points, spin-polarised, light settings): 42 s to 4.6 min each on 4 vCPUs (AMD EPYC).", "r²SCAN single point (8 atoms, 500 k-points, spin-polarised, light settings): 2.0 min on 16 vCPUs (AMD EPYC).", "r²SCAN single point with band energies (8 atoms, 686 k-points, bands at 168 k-points, spin-polarised): 12 s on 16 vCPUs (AMD EPYC).", "Together these used 2.2 vCPU-hours."]}}